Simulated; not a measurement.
{"material": "amorphous Ti₅₆Hf₄₄ oxide", "family": "amorphous high-κ oxides", "design": {"base": "Ti", "second": "Hf", "second_percent": 44, "third": null, "third_percent": 0, "fourth": null, "fourth_percent": 0, "nitrogen": 0}, "nominal_atomic_percent": {"Hf": 14.67, "O": 66.67, "Ti": 18.67}, "method": "One cell of this glass, which learned potentials quenched from the melt and DFT then relaxed. One cell's values scatter about the glass's. Springs kept the hot anions from pairing. So fast a quench leaves more disorder than a real glass has, and the composition may really crystallise or unmix. VASP then calculated the cells in r²SCAN+rVV10 at one k-point, without spin. A cell counts as relaxed if no force is over 0.15 eV/Å. A learned potential proposes how the ions follow a strain or a field, and directions in which it slides are pinned. That can leave one cell's modulus a fifth too high. The moduli are Voigt's averages, an upper bound. Neighbours are counted within 1.32 times the cation's usual distance to its three nearest anions, and their means are over the cations. The mean bond length averages each kind of bond's median. The formation energy is from the elements' crystals and molecules, whose runs had their own cutoff and k-meshes, with no correction. The electrons' responses are plain r²SCAN's. The spectrum is of independent electrons on a finer mesh, with the empty bands raised by HSE06's shift. Tauc's line is fitted where α is 30,000 to 200,000 per cm, and no gap is given where it ends well below the cells' lowest transitions. The index is at 633 nm, from ε∞ in a finite field, with that spectrum's dispersion.", "check_against_measurements": {"summary": "Against measurements on dense films and bulk glasses of oxides and oxynitrides, this method's mean error, and its root-mean-square error in a change, were: density 1% low and 5% (45 cases); Young's modulus 18% low and 21% (29 cases); index 1% high and 3% (34 cases); dielectric constant κ 3% low and 37% (76 cases); Tauc gap 13% low and 23% (31 cases, and 1 with no value). Over amorphous materials of all sorts, they were 1% high and 2% for 50 bond lengths, and 1% high and 13% for 53 coordination numbers. No formation energy or thermal conductivity was compared.", "properties": {"density": {"bar": "met", "least_change_taken_as_resolved": "12%"}, "Young's modulus": {"bar": "missed, with an error in a change of 21% (23% among films), against a bar of 11% and 64% for predicting no change", "least_change_taken_as_resolved": "26%"}, "refractive index": {"bar": "missed, with an error in a change of 4.1% among films, against a bar of 3.5% and 19% for predicting no change", "least_change_taken_as_resolved": "7%"}, "dielectric constant κ": {"bar": "missed, with an error in a change of 37% (45% among films), against a bar of 15% and 90% for predicting no change", "least_change_taken_as_resolved": "57%"}, "Tauc gap": {"bar": "missed, with an error in a change of 23%, against a bar of 9% and 39% for predicting no change", "least_change_taken_as_resolved": "26%"}, "mean bond length": {"bar": "missed, with an error in a change of 2.7% among films, against a bar of 2% and 22% for predicting no change", "least_change_taken_as_resolved": "4%"}, "mean coordination number": {"bar": "missed, with an error in a change of 13% (15% among films), against a bar of 10% and 69% for predicting no change", "least_change_taken_as_resolved": "17%"}}}, "atoms_in_the_cell": {"Hf": 15, "O": 68, "Ti": 19}, "density_g_per_cm3": 6.505, "youngs_modulus_gpa": 149.377, "mean_coordination": 5.971, "mean_bond_length_angstrom": 2.021, "formation_energy_ev_per_atom": -3.483, "bulk_modulus_gpa": 121.676, "shear_modulus_gpa": 57.657, "failures": [], "structure_from_the_learned_potential": {"cubic_cell_side_angstrom": 10.656, "positions_angstrom": {"Hf": [[9.099, 0.721, 7.121], [5.27, 4.262, 9.041], [1.027, 2.946, 1.216], [7.299, 2.927, 1.409], [7.674, 6.202, 0.872], [8.651, 8.67, 8.747], [4.919, 4.81, 5.632], [7.635, 4.821, 4.023], [6.037, 0.63, 9.319], [0.0, 6.622, 3.1], [9.566, 1.571, 3.949], [9.167, 0.367, 0.416], [4.893, 1.792, 4.043], [9.12, 8.587, 5.446], [3.58, 1.756, 7.407]], "O": [[0.934, 4.634, 2.333], [10.019, 2.502, 8.055], [6.793, 9.469, 9.522], [10.246, 7.787, 9.736], [9.358, 8.5, 3.4], [5.933, 6.103, 4.476], [0.419, 4.81, 5.894], [5.716, 5.783, 7.524], [5.115, 3.282, 7.039], [2.221, 3.261, 7.376], [3.831, 3.917, 4.199], [4.663, 0.474, 0.283], [8.522, 3.131, 3.137], [2.073, 0.587, 8.037], [10.291, 9.435, 7.208], [7.779, 4.778, 6.163], [1.778, 6.754, 10.614], [8.571, 7.302, 7.091], [4.525, 2.239, 9.2], [3.423, 4.714, 9.775], [8.528, 9.109, 0.785], [0.232, 7.527, 5.246], [6.277, 3.299, 4.835], [3.488, 0.481, 3.109], [8.594, 0.48, 2.461], [3.015, 3.167, 1.854], [5.581, 2.091, 2.205], [9.509, 6.31, 1.444], [3.69, 5.816, 1.772], [6.862, 4.836, 2.168], [7.828, 9.719, 6.975], [1.635, 10.2, 5.339], [5.735, 8.331, 7.633], [5.616, 3.45, 0.244], [8.608, 2.278, 5.766], [9.843, 2.308, 0.484], [2.279, 1.839, 10.618], [4.943, 0.16, 7.588], [2.664, 9.501, 0.688], [5.969, 0.593, 5.168], [6.99, 7.462, 2.353], [4.782, 8.514, 5.439], [9.431, 5.262, 8.639], [0.449, 4.252, 10.189], [4.944, 8.346, 0.41], [0.864, 8.152, 2.089], [0.448, 10.431, 0.227], [8.186, 4.274, 0.122], [7.408, 1.412, 0.001], [0.562, 1.992, 5.351], [6.019, 9.749, 2.613], [5.609, 5.981, 10.314], [4.067, 8.203, 2.928], [7.292, 3.905, 8.413], [7.276, 1.47, 7.794], [1.712, 9.122, 9.062], [1.924, 6.109, 4.051], [3.328, 1.632, 5.394], [3.905, 7.338, 8.937], [9.143, 10.645, 9.086], [9.081, 6.034, 4.178], [2.462, 8.142, 6.711], [1.2, 6.214, 7.876], [9.388, 10.611, 5.141], [7.158, 8.769, 4.723], [0.678, 1.587, 2.854], [7.58, 7.033, 9.498], [3.41, 5.923, 6.234]], "Ti": [[4.148, 7.458, 7.106], [5.658, 7.923, 3.771], [4.362, 9.567, 1.783], [5.709, 7.829, 9.515], [1.441, 6.368, 5.932], [0.422, 6.091, 9.384], [7.93, 9.185, 2.5], [7.766, 5.756, 7.715], [2.767, 4.841, 2.927], [7.128, 2.971, 6.667], [1.025, 8.436, 0.4], [2.076, 0.047, 10.063], [4.212, 2.28, 0.648], [2.005, 0.848, 4.295], [3.642, 6.237, 10.639], [1.476, 9.562, 7.282], [9.474, 3.617, 9.58], [0.602, 3.234, 6.706], [6.026, 9.713, 6.187]]}}, "structure_relaxed_by_dft": {"cubic_cell_side_angstrom": 10.607, "positions_angstrom": {"Hf": [[9.087, 0.707, 7.068], [5.242, 4.231, 9.02], [1.008, 2.95, 1.211], [7.289, 2.877, 1.425], [7.595, 6.152, 0.876], [8.615, 8.634, 8.704], [5.002, 4.827, 5.625], [7.641, 4.856, 3.987], [5.997, 0.627, 9.262], [0.005, 6.577, 3.13], [9.514, 1.569, 3.927], [9.151, 0.367, 0.398], [4.87, 1.85, 4.018], [9.083, 8.492, 5.402], [3.561, 1.754, 7.344]], "O": [[0.941, 4.623, 2.355], [9.962, 2.483, 8.018], [6.769, 9.429, 9.477], [10.193, 7.703, 9.694], [9.34, 8.524, 3.354], [5.905, 6.113, 4.384], [0.415, 4.789, 5.784], [5.643, 5.781, 7.552], [5.105, 3.256, 6.986], [2.205, 3.252, 7.321], [3.856, 3.907, 4.214], [4.539, 0.43, 0.216], [8.556, 3.19, 3.12], [2.098, 0.566, 8.026], [10.243, 9.364, 7.16], [7.5, 4.813, 6.109], [1.763, 6.712, 10.579], [8.54, 7.244, 7.059], [4.507, 2.23, 9.14], [3.407, 4.699, 9.746], [8.527, 9.068, 0.768], [0.291, 7.519, 5.219], [6.275, 3.284, 4.734], [3.47, 0.47, 3.043], [8.495, 0.55, 2.418], [3.005, 3.144, 1.873], [5.564, 2.008, 2.163], [9.412, 6.191, 1.541], [3.71, 5.792, 1.789], [6.797, 4.788, 2.163], [7.81, 9.653, 6.945], [1.615, 10.116, 5.297], [5.748, 8.281, 7.594], [5.589, 3.411, 0.261], [8.599, 2.325, 5.731], [9.763, 2.322, 0.505], [2.247, 1.835, 10.577], [4.904, 0.141, 7.545], [2.65, 9.374, 0.699], [5.95, 0.657, 5.167], [6.964, 7.439, 2.333], [4.755, 8.517, 5.416], [9.399, 5.229, 8.568], [0.424, 4.229, 10.151], [4.948, 8.292, 0.439], [0.848, 8.065, 2.095], [0.484, 10.395, 0.25], [8.106, 4.246, 0.102], [7.377, 1.406, 10.565], [0.544, 1.937, 5.36], [5.969, 9.702, 2.598], [5.586, 5.932, 10.28], [4.002, 8.186, 2.937], [7.284, 3.862, 8.361], [7.24, 1.433, 7.724], [1.681, 9.07, 9.044], [1.959, 6.097, 4.038], [3.298, 1.607, 5.333], [3.884, 7.335, 8.92], [9.143, 10.595, 9.029], [8.965, 6.215, 4.293], [2.466, 8.095, 6.701], [1.235, 6.118, 7.827], [9.306, 10.559, 5.102], [7.12, 8.753, 4.689], [0.669, 1.586, 2.839], [7.553, 6.977, 9.444], [3.442, 5.903, 6.19]], "Ti": [[4.164, 7.422, 7.09], [5.615, 7.908, 3.746], [4.3, 9.558, 1.817], [5.682, 7.795, 9.49], [1.488, 6.342, 5.899], [0.45, 6.029, 9.338], [7.898, 9.152, 2.48], [7.725, 5.744, 7.721], [2.785, 4.819, 2.948], [7.083, 2.917, 6.6], [0.98, 8.4, 0.404], [2.156, 0.029, 10.039], [4.178, 2.264, 0.657], [1.988, 0.805, 4.248], [3.625, 6.231, 0.013], [1.475, 9.505, 7.259], [9.379, 3.585, 9.524], [0.581, 3.237, 6.659], [6.018, 9.686, 6.152]]}}, "run_times": ["melt and quench on the learned potential PET-MAD-S 1.6 (with VASP's single points, to correct its pressure), 6 runs (102 atoms): 3,447 to 7,323 s each on 4 vCPUs (AMD EPYC, Intel Xeon).", "r²SCAN+rVV10 relaxation in VASP, 6 runs (102 atoms): 439 to 12,336 s each on 16 vCPUs (AMD EPYC).", "r²SCAN response to a field in VASP, 4 runs (102 atoms): 1,442 to 2,454 s each on 16 vCPUs (AMD EPYC).", "r²SCAN+rVV10 force constants in VASP, 4 runs (102 atoms): 673 to 1,512 s each on 16 vCPUs (AMD EPYC, Intel Xeon).", "r²SCAN+rVV10 elastic constants in VASP, 5 runs (102 atoms): 1,210 to 1,732 s each on 16 vCPUs (AMD EPYC, Intel Xeon).", "HSE06 levels in VASP, 4 runs (102 atoms): 211 to 341 s each on 16 vCPUs (AMD EPYC, Intel Xeon).", "r²SCAN optical spectrum in VASP, 4 runs (102 atoms): 690 to 1,049 s each on 16 vCPUs (AMD EPYC)."]}